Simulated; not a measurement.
{"material": "amorphous Si₆₆C₃₄ at 2.531 g/cm³", "family": "covalent amorphous films", "design": {"base": "Si", "second": "C", "second_percent": 34, "third": null, "third_percent": 0, "fourth": null, "fourth_percent": 0, "packing": 102}, "nominal_atomic_percent": {"C": 34.0, "Si": 66.0}, "method": "One cell of this glass, which learned potentials quenched from the melt and DFT then relaxed. One cell's values scatter about the glass's. Springs hindered gas molecules from forming while it was hot, and where there is Si they also hinder any O from bonding to C or H. The density is an input. So fast a quench leaves far more dangling bonds than a real film has, and the composition may really crystallise or unmix. VASP then calculated the cells in r²SCAN+rVV10 at one k-point, without spin. A learned potential proposes how the ions follow a strain or a field, and directions in which it slides are pinned. That can leave one cell's modulus a fifth too high. The moduli are Voigt's averages, an upper bound. Neighbours are counted within 0.4 Å of the sum of their covalent radii but not across four-membered rings, and their means are over the atoms other than hydrogen. The mean bond length averages each kind of bond's median, and leaves out bonds to hydrogen. The formation energy is from the elements' crystals and molecules, with no correction. The electrons' responses are plain r²SCAN's. The spectrum is of independent electrons on a finer mesh, with the empty bands raised by HSE06's shift. The index is at 633 nm, from ε∞ in a finite field, with that spectrum's dispersion.", "check_against_measurements": {"summary": "Against measurements on deposited films, at their measured densities, this method's mean error, and its root-mean-square error in a change, were: Young's modulus 15% high and 31% (9 cases, and 4 with no value); index 31% high and 76% (10 cases, and 7 with no value); dielectric constant κ 4% low and 23% (13 cases, and 1 with no value). Over amorphous materials of all sorts, they were 1% high and 2% for 50 bond lengths, and 1% high and 13% for 53 coordination numbers. The index did no better than predicting no change. No formation energy or thermal conductivity was compared.", "properties": {"Young's modulus": {"bar": "missed, with an error in a change of 31%, against a bar of 22% and 143% for predicting no change", "least_change_taken_as_resolved": "37%"}, "dielectric constant κ": {"bar": "missed, with an error in a change of 23%, against a bar of 15% and 40% for predicting no change", "least_change_taken_as_resolved": "27%"}, "mean bond length": {"bar": "missed, with an error in a change of 2.7% among films, against a bar of 2% and 22% for predicting no change", "least_change_taken_as_resolved": "4%"}, "mean coordination number": {"bar": "missed, with an error in a change of 13% (15% among films), against a bar of 10% and 69% for predicting no change", "least_change_taken_as_resolved": "17%"}}, "failed": {"refractive index": "an error in a change of 76%, against a bar of 3.5% and 18% for predicting no change"}}, "atoms_in_the_cell": {"C": 34, "Si": 66}, "density_g_per_cm3": 2.531, "youngs_modulus_gpa": 182.214, "mean_coordination": 3.92, "mean_bond_length_angstrom": 2.075, "formation_energy_ev_per_atom": 0.24, "pressure_gpa": -5.99, "bulk_modulus_gpa": 90.927, "shear_modulus_gpa": 78.136, "failures": [], "structure_from_the_learned_potential": {"cubic_cell_side_angstrom": 11.406, "positions_angstrom": {"C": [[3.75, 7.808, 1.844], [8.716, 10.482, 0.297], [8.192, 7.607, 10.776], [6.652, 7.284, 7.953], [0.221, 0.027, 0.912], [9.304, 5.058, 0.992], [7.806, 4.898, 9.774], [6.977, 10.261, 9.13], [6.299, 5.743, 1.071], [11.297, 3.148, 0.926], [1.613, 10.926, 8.233], [2.667, 1.399, 11.288], [6.795, 8.745, 2.023], [2.311, 6.932, 10.657], [8.266, 1.657, 9.26], [4.967, 8.625, 10.229], [5.065, 10.813, 0.624], [5.648, 3.055, 10.801], [3.0, 11.376, 2.752], [1.073, 9.105, 2.88], [10.986, 5.721, 10.119], [3.527, 4.79, 1.061], [11.146, 8.492, 0.11], [10.164, 10.534, 9.405], [4.874, 2.174, 2.041], [2.461, 9.88, 11.314], [9.381, 7.83, 2.341], [4.336, 0.529, 9.327], [4.722, 5.567, 9.682], [10.176, 0.638, 6.99], [0.027, 1.736, 9.706], [6.276, 3.821, 7.869], [8.026, 2.089, 1.378], [0.8, 6.153, 1.862]], "Si": [[1.879, 2.999, 3.774], [7.019, 3.145, 9.482], [8.362, 7.702, 7.114], [3.984, 2.227, 10.207], [1.392, 5.831, 9.399], [4.639, 0.808, 7.479], [9.844, 2.584, 9.765], [2.767, 11.135, 6.601], [8.49, 1.369, 7.351], [10.17, 8.893, 8.397], [3.852, 7.221, 9.581], [6.827, 11.024, 7.286], [3.979, 9.38, 5.389], [9.722, 2.846, 4.428], [2.58, 6.364, 1.044], [5.425, 7.399, 6.398], [10.169, 10.564, 5.971], [6.284, 2.415, 0.932], [3.488, 3.44, 2.159], [4.286, 5.343, 5.846], [11.284, 7.903, 1.922], [5.02, 4.848, 11.402], [7.957, 8.41, 3.519], [0.929, 5.288, 3.717], [0.253, 10.457, 4.077], [8.071, 9.566, 5.638], [4.653, 11.008, 3.789], [1.387, 8.546, 10.605], [3.833, 0.754, 1.276], [10.123, 7.481, 10.276], [3.328, 4.252, 9.14], [1.687, 10.44, 1.603], [6.927, 4.971, 2.739], [2.628, 11.31, 9.956], [4.082, 9.147, 0.434], [10.174, 5.115, 4.604], [11.288, 0.392, 8.491], [7.894, 5.841, 11.377], [8.437, 11.158, 9.875], [2.056, 0.601, 4.347], [4.55, 3.359, 7.302], [9.206, 5.483, 6.737], [6.476, 6.763, 4.333], [9.069, 5.924, 2.665], [10.591, 0.378, 2.471], [0.756, 1.699, 11.376], [5.589, 7.273, 2.123], [5.569, 1.874, 3.795], [7.766, 2.683, 3.193], [11.272, 2.589, 2.706], [1.119, 9.078, 8.316], [2.765, 8.312, 3.516], [8.332, 0.226, 1.705], [6.361, 5.524, 8.687], [9.632, 4.785, 9.062], [8.289, 8.694, 0.891], [5.851, 4.039, 4.726], [6.765, 8.378, 9.53], [9.405, 3.188, 0.593], [6.223, 10.504, 2.081], [7.558, 3.629, 6.479], [2.245, 7.2, 7.558], [10.546, 10.281, 11.264], [5.383, 10.598, 10.12], [2.389, 6.498, 5.13], [11.15, 5.062, 0.583]]}}, "structure_relaxed_by_dft": {"cubic_cell_side_angstrom": 11.406, "positions_angstrom": {"C": [[3.764, 7.796, 1.838], [8.723, 10.49, 0.299], [8.198, 7.612, 10.75], [6.652, 7.281, 7.95], [0.22, 0.007, 0.92], [9.309, 5.093, 0.995], [7.816, 4.879, 9.774], [6.975, 10.268, 9.12], [6.313, 5.744, 1.06], [11.272, 3.13, 0.945], [1.62, 10.912, 8.244], [2.652, 1.386, 11.317], [6.802, 8.747, 2.013], [2.318, 6.922, 10.659], [8.259, 1.646, 9.291], [4.972, 8.632, 10.229], [5.064, 10.82, 0.626], [5.641, 3.051, 10.807], [2.996, 11.363, 2.777], [1.087, 9.088, 2.89], [11.004, 5.704, 10.11], [3.529, 4.777, 1.057], [11.154, 8.481, 0.112], [10.161, 10.525, 9.407], [4.877, 2.162, 2.061], [2.461, 9.866, 11.315], [9.39, 7.861, 2.311], [4.331, 0.563, 9.332], [4.72, 5.563, 9.67], [10.161, 0.605, 7.006], [0.032, 1.748, 9.706], [6.276, 3.807, 7.862], [8.021, 2.095, 1.358], [0.812, 6.144, 1.858]], "Si": [[1.864, 3.01, 3.773], [7.017, 3.125, 9.489], [8.364, 7.726, 7.102], [3.957, 2.242, 10.243], [1.405, 5.817, 9.396], [4.626, 0.828, 7.47], [9.85, 2.598, 9.748], [2.766, 11.13, 6.606], [8.471, 1.352, 7.382], [10.142, 8.893, 8.411], [3.85, 7.222, 9.579], [6.806, 11.054, 7.287], [3.979, 9.373, 5.384], [9.754, 2.928, 4.43], [2.592, 6.359, 1.045], [5.417, 7.36, 6.413], [10.105, 10.608, 5.903], [6.267, 2.399, 0.926], [3.514, 3.453, 2.19], [4.281, 5.285, 5.828], [11.3, 7.897, 1.915], [5.028, 4.85, 11.393], [7.956, 8.397, 3.512], [0.915, 5.311, 3.729], [0.245, 10.433, 4.079], [7.994, 9.581, 5.627], [4.667, 11.007, 3.801], [1.388, 8.529, 10.6], [3.831, 0.744, 1.298], [10.137, 7.473, 10.276], [3.311, 4.24, 9.154], [1.686, 10.424, 1.603], [6.936, 4.971, 2.719], [2.634, 11.311, 9.981], [4.092, 9.148, 0.428], [10.152, 5.205, 4.589], [11.296, 0.39, 8.51], [7.899, 5.851, 11.36], [8.438, 11.163, 9.888], [2.028, 0.59, 4.348], [4.519, 3.358, 7.318], [9.203, 5.518, 6.732], [6.496, 6.737, 4.316], [9.071, 5.965, 2.657], [10.591, 0.361, 2.481], [0.734, 1.683, 11.387], [5.599, 7.27, 2.111], [5.607, 1.884, 3.814], [7.824, 2.723, 3.17], [11.253, 2.551, 2.723], [1.086, 9.059, 8.305], [2.795, 8.306, 3.514], [8.336, 0.235, 1.717], [6.368, 5.509, 8.69], [9.642, 4.781, 9.032], [8.295, 8.696, 0.868], [5.907, 4.074, 4.722], [6.77, 8.383, 9.528], [9.386, 3.217, 0.569], [6.23, 10.503, 2.075], [7.603, 3.613, 6.504], [2.241, 7.207, 7.548], [10.553, 10.264, 11.263], [5.378, 10.613, 10.117], [2.4, 6.491, 5.117], [11.16, 5.044, 0.59]]}}, "run_times": ["melt and quenches on learned NEPs in LAMMPS, and an anneal on PET-MAD-S 1.6, 6 runs (100 atoms): 3,334 to 4,359 s each on 4 vCPUs (AMD EPYC, Intel Xeon).", "r²SCAN+rVV10 relaxation in VASP, 6 runs (100 atoms): 315 to 835 s each on 16 vCPUs (AMD EPYC, Intel Xeon).", "r²SCAN response to a field in VASP, 4 runs (100 atoms): 899 to 2,763 s each on 16 vCPUs (AMD EPYC, Intel Xeon).", "r²SCAN+rVV10 force constants in VASP, 4 runs (100 atoms): 303 to 672 s each on 16 vCPUs (AMD EPYC, Intel Xeon).", "r²SCAN+rVV10 elastic constants in VASP, 6 runs (100 atoms): 518 to 1,194 s each on 16 vCPUs (AMD EPYC, Intel Xeon).", "HSE06 levels in VASP, 4 runs (100 atoms): 69 to 124 s each on 16 vCPUs (AMD EPYC, Intel Xeon).", "r²SCAN optical spectrum in VASP, 4 runs (100 atoms): 257 to 617 s each on 16 vCPUs (AMD EPYC, Intel Xeon)."]}